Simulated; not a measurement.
{"formula": "La6IrSe3S2", "space_group": "C2/m", "property": "Bader charges", "method": {"name": "r²SCAN+rVV10, with Bader's analysis of the density", "program": "our DFT code", "known_error": "In our tests on over 100 crystals, our DFT code's and VASP's mean charges of an element differed by 0.01 e in the median, and by about 0.3 e at most, in perchlorates, where our DFT code's match a calculation with all the electrons."}, "notes": ["Sites are numbered by element in the order of the structure's list, and are given only where an element's atoms differ by 0.05 e or more.", "A Bader charge is not an oxidation state: in a salt it's usually smaller, and in an alloy it also counts how the atoms share the space.", "Our own script averages the atoms' charges, and gives any maximum of the density on a bond between two like atoms of a non-metal or metalloid to those atoms.", "Electrons between the atoms, as in an electride, count as an atom's unless the density has a maximum there.", "The values leave out spin–orbit coupling."], "structure": {"cell": {"a": 18.658, "b": 4.194, "c": 8.556, "beta": 103.75}, "sites": [["La", "4i", 0.1634, 0, 0.0895], ["La", "4i", 0.1694, 0, 0.5746], ["La", "4i", 0.498, 0, 0.7692], ["Ir", "2a", 0, 0, 0], ["Se", "2c", 0, 0, 0.5], ["Se", "4i", 0.3315, 0, 0.1689], ["S", "4i", 0.3323, 0, 0.6655]], "relaxed_in": "r²SCAN+rVV10", "starting_structure": "a calculated one from the Alexandria database"}, "values": {"mean_charges_e": {"La": 1.57, "Ir": -2.02, "Se": -1.43, "S": -1.55}, "charges_of_unlike_sites_e": {"La1": 1.59, "La2": 1.59, "La3": 1.53}, "mean_basin_volumes_Å3": {"La": 22.7, "Ir": 33.7, "Se": 32.8, "S": 28.5}}, "ground_state": {"method": "r²SCAN+rVV10", "program": "our DFT code", "energy_above_hull_meV_per_atom": 7, "magnetic_order": "none"}, "run_times": {"this_property": ["Our DFT code, r²SCAN+rVV10 single point with Bader charges (12 atoms, 288 k-points): 24 s on 16 vCPUs (AMD EPYC)."]}}